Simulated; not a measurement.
{"formula": "Bi4MgS7", "space_group": "Cm", "property": "effective masses", "method": {"name": "r²SCAN+rVV10 without spin–orbit coupling or phonons, as the bare bands' conductivity masses, averaged over each edge's carriers at 300 K", "program": "The DFT code and BoltzTraP2 26.3.1"}, "notes": ["A carrier's mass is the harmonic mean over directions.", "The distance to the next band is the least at one k-point, among the states within 0.1 eV of the edge.", "Spin–orbit coupling on its heavy atoms can change the masses markedly.", "Coordinates of k are in the reciprocal axes of the conventional cell.", "The remaining notes are on the crystal's structure and ground state.", "Without spin–orbit coupling, the gap in r²SCAN+rVV10 of a compound of Pb, Bi or Po can be far wider than the real one, as it is in PbTe and Bi₂Te₃.", "With spin–orbit coupling a gap in r²SCAN+rVV10 is usually too narrow, so it needn't be nearer the real one than the gap without."], "caution": "Some of these results are doubtful; see the notes after them.", "structure": {"cell": {"a": 12.886, "b": 3.947, "c": 12.023, "beta": 105.45}, "sites": [["Bi", "2a", 0, 0, 0], ["Bi", "2a", 0.1488, 0, 0.4322], ["Bi", "2a", 0.3107, 0, 0.1561], ["Bi", "2a", 0.6603, 0, 0.7467], ["Mg", "2a", 0.8982, 0, 0.5737], ["S", "2a", 0.0268, 0, 0.7719], ["S", "2a", 0.2847, 0, 0.6383], ["S", "2a", 0.3425, 0, 0.9466], ["S", "2a", 0.528, 0, 0.5348], ["S", "2a", 0.6608, 0, 0.0412], ["S", "2a", 0.7701, 0, 0.3745], ["S", "2a", 0.9664, 0, 0.2128]], "relaxed_in": "r²SCAN+rVV10", "starting_structure": "a calculated one from the Alexandria database"}, "values": {"electron_mass_mₑ": 0.28, "electron_masses_by_direction_mₑ": {"along b": 0.15, "along a": 0.25, "normal to the ab plane": 10}, "electron_density_of_states_mass_mₑ": 0.52, "effective_density_of_conduction_states_at_300_K_per_cm3": 9.4e+18, "conduction_bottom_at": "zone-boundary point k = (1, 0, −0.5)", "distance_to_the_next_conduction_band_eV": 0.16, "hole_mass_mₑ": 0.56, "hole_masses_by_direction_mₑ": {"along b": 0.38, "at 3° from a": 0.44, "at 3° from the normal to the ab plane": 1.9}, "hole_density_of_states_mass_mₑ": 0.93, "effective_density_of_valence_states_at_300_K_per_cm3": 2.3e+19, "valence_top_at": "zone-boundary point k = (1, 0, −0.5)", "distance_to_the_next_valence_band_eV": 0.39}, "ground_state": {"method": "r²SCAN+rVV10", "program": "dft", "energy_above_hull_meV_per_atom": 18, "magnetic_order": "none"}, "notes_on_the_results": {"on_the_method": {"known_error": "Spin–orbit coupling takes much of this crystal's gap, so these masses can be far off, which our tests don't cover."}}, "run_times": {"this_property": ["r²SCAN+rVV10 single point with band energies, 6 runs (12 atoms, 36 k-points): from 10 s (bands at 64 k-points) to 27 s (bands at 320 k-points) on 16 vCPUs (AMD EPYC), summing to 1.9 min.", "BoltzTraP2, band interpolation and Boltzmann transport (12 atoms, 4 bands, 622 irreducible k-points): 32 s on 4 vCPUs (AMD EPYC).", "Together these used 33 vCPU-minutes."]}}